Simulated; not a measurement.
{"formula": "Y8P3SeS4", "space_group": "R-3m", "property": "plasma frequency and Fermi velocity", "method": {"name": "r²SCAN", "program": "The DFT code and BoltzTraP2 26.3.1", "known_error": "In our tests on 28 metals, its plasma frequencies missed the measured ones by 13% in the median and were mostly too high, most of all in the magnets Fe and FeSn, at 1.7 and 2.6 times the measured."}, "notes": ["BoltzTraP2 interpolated the bands from 9224 irreducible k-points. The sums over the Fermi surface are at 300 K, without spin–orbit coupling. The plasma frequency is Drude's, unscreened. All electrons are taken to have one mean free path λ, which isn't calculated. Correlations that make electrons heavier are left out."], "structure": {"cell": {"a": 7.96, "c": 19.404}, "sites": [["Y", "6c", 0, 0, 0.2469], ["Y", "18h", 0.1606, 0.8394, 0.0841], ["P", "9d", 0.5, 0, 0.5], ["Se", "3b", 0, 0, 0.5], ["S", "3a", 0, 0, 0], ["S", "9e", 0.5, 0, 0]], "relaxed_in": "r²SCAN", "starting_structure": "a calculated one from the Alexandria database"}, "values": {"plasma_frequency_eV": 4.27, "rms_fermi_velocity_1e5_m_per_s": 6.78, "resistivity_times_mean_free_path_1e-16_ohm_m2": 19.4, "lowest_plasma_frequency_eV": 4.2, "highest_plasma_frequency_eV": 4.39, "resistivity_times_mean_free_path_along_best_axis_1e-16_ohm_m2": 18.2, "resistivity_times_mean_free_path_along_worst_axis_1e-16_ohm_m2": 20.0}, "ground_state": {"method": "r²SCAN", "program": "dft", "energy_above_hull_meV_per_atom": 8, "magnetic_order": "none"}, "notes_on_the_results": {"notes": ["The plasma frequency is 4.20 eV in the ab plane and 4.39 along c, with a root mean square of 4.27. On their own k-mesh, these sums have 0.34 states per eV and atom at the Fermi level.", "The resistivity times λ is 20.0 × 10⁻¹⁶ Ω m² in the ab plane and 18.2 along c, with a harmonic mean of 19.4."]}, "run_times": {"this_property": ["r²SCAN single point with band energies, 21 runs (16 atoms, 5×5×5 k-mesh): from 8 s (bands at 32 k-points) to 77 s (bands at 1,318 k-points) on 16 vCPUs (AMD EPYC), summing to 15 min.", "BoltzTraP2, band interpolation and Boltzmann transport, 5 runs (16 atoms, 6 bands): from 5 s (32 irreducible k-points) to 10 s (1,156 irreducible k-points) on 4 vCPUs (AMD EPYC), summing to 34 s.", "BoltzTraP2, band interpolation and Boltzmann transport, 2 runs (16 atoms, 6 bands): 48 s (3,281 irreducible k-points) and 6.2 min (9,224 irreducible k-points) on 32 vCPUs (AMD EPYC).", "Together these used 7.6 vCPU-hours."]}}